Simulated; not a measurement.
{"formula": "BiP", "space_group": "C2/m", "property": "electric field gradients and quadrupole couplings", "method": {"name": "r²SCAN+rVV10", "program": "dft", "known_error": "In our tests on 74 crystals, 83 quadrupole couplings of various elements lay typically 10% from the measured ones, and within 25% four times in five, though small ones can be far off."}, "notes": ["The gradients are for atoms at rest. Vzz is the tensor's principal value of largest size. A coupling is the size of eQVzz/h, for the isotope's tabulated quadrupole moment Q (Stone, IAEA, INDC(NDS)-0833, 2021, and for Bi arXiv:2503.19488). The gradients are calculated with harder PAW data than usual, which can change the gradients at elements other than Bi by about a tenth.", "Spin–orbit coupling is left out, which can move the gradients at and beside Bi. In our tests it moved some heavy elements' by next to nothing, and Bi's in Bi₂Se₃ by over half."], "caution": "Some of these results are doubtful; see the notes after them.", "structure": {"cell": {"a": 11.712, "b": 3.246, "c": 6.467, "beta": 109.99}, "sites": [["Bi", "4i", 0.0116, 0, 0.2526], ["P", "4i", 0.232, 0, 0.8769]], "relaxed_in": "r²SCAN+rVV10", "starting_structure": "a calculated one from the Alexandria database"}, "values": {"sites": {"Bi": {"Vzz_1e21_V_per_m2": 16.3, "asymmetry": 0.48, "Vzz_axis": "at 29° to its shortest bond (to P)", "isotope": "209Bi", "quadrupole_coupling_size_MHz": 167, "highest_NQR_line_MHz": 27.3}, "P": {"Vzz_1e21_V_per_m2": -5.84, "asymmetry": 0.36}}}, "ground_state": {"method": "r²SCAN+rVV10", "program": "dft", "energy_above_hull_meV_per_atom": 80, "magnetic_order": "none"}, "notes_on_the_results": {"notes": ["By Löwdin's projections, Bi's p orbital along the axis of Vzz holds 0.91 electrons, and the two across it 1.03 each on average. These counts move charge from anions to cations, so they compare only between sites with like neighbours, and to about 0.03 electron. In our tests an imbalance of under 0.2 electron followed the gradient poorly.", "At P, a coarser mesh of k-points may change the gradient by up to a quarter, or by 0.04 × 10²¹ V/m² where it is small.", "The remaining notes are on the crystal's structure and ground state.", "Another structure of this formula, one built by analogy with a form of BiSb, in space group R3m, lies 18 meV per atom below the crystal.", "Spin–orbit coupling takes the ground state's density of states at the Fermi level from 0.22 to 0.28 per eV per atom."]}, "run_times": {"this_property": ["r²SCAN+rVV10 single point with electric field gradients, 2 runs (4 atoms, 800 eV cutoff): 35 s (3,528 k-points) and 2.7 min (9,126 k-points) on 16 vCPUs (Intel Xeon).", "r²SCAN+rVV10 single point (4 atoms, 1,760 k-points): 18 s on 16 vCPUs (Intel Xeon).", "Together these used 57 vCPU-minutes."]}}